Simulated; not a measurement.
{"material": "amorphous In₈₄Sn₆Ga₅Zn₅ oxide", "family": "amorphous oxide semiconductors", "design": {"base": "In", "second": "Sn", "second_percent": 6, "third": "Zn", "third_percent": 5, "fourth": "Ga", "fourth_percent": 5}, "nominal_atomic_percent": {"Ga": 2.0, "In": 33.53, "O": 60.08, "Sn": 2.4, "Zn": 2.0}, "method": "One cell of this glass, which learned potentials quenched from the melt and DFT then relaxed. One cell's values scatter about the glass's. Springs kept the hot anions from pairing. So fast a quench leaves more disorder than a real glass has, and the composition may really crystallise or unmix. VASP then calculated the cells in r²SCAN+rVV10 at one k-point, without spin. A learned potential proposes how the ions follow a strain or a field, and directions in which it slides are pinned. That can leave one cell's modulus a fifth too high. The moduli are Voigt's averages, an upper bound. Neighbours are counted within 1.32 times the cation's usual distance to its three nearest anions, and their means are over the cations. The mean bond length averages each kind of bond's median. The formation energy is from the elements' crystals and molecules, with no correction. The electrons' responses are plain r²SCAN's. The spectrum is of independent electrons on a finer mesh, with the empty bands raised by HSE06's shift. Tauc's line is fitted where α is 30,000 to 200,000 per cm, and no gap is given where it ends well below the cells' lowest transitions. The index is at 633 nm, from ε∞ in a finite field, with that spectrum's dispersion.", "check_against_measurements": {"summary": "Against measurements on dense films and bulk glasses of oxides and oxynitrides, this method's mean error, and its root-mean-square error in a change, were: density 1% low and 5% (45 cases); Young's modulus 18% low and 21% (29 cases); index 1% high and 3% (34 cases); dielectric constant κ 3% low and 37% (76 cases); Tauc gap 13% low and 23% (31 cases, and 1 with no value). Over amorphous materials of all sorts, they were 1% high and 2% for 50 bond lengths, and 1% high and 13% for 53 coordination numbers. No formation energy or thermal conductivity was compared.", "properties": {"density": {"bar": "met", "least_change_taken_as_resolved": "12%"}, "Young's modulus": {"bar": "missed, with an error in a change of 21% (23% among films), against a bar of 11% and 64% for predicting no change", "least_change_taken_as_resolved": "26%"}, "refractive index": {"bar": "missed, with an error in a change of 4.1% among films, against a bar of 3.5% and 19% for predicting no change", "least_change_taken_as_resolved": "7%"}, "dielectric constant κ": {"bar": "missed, with an error in a change of 37% (45% among films), against a bar of 15% and 90% for predicting no change", "least_change_taken_as_resolved": "57%"}, "mean bond length": {"bar": "missed, with an error in a change of 2.7% among films, against a bar of 2% and 22% for predicting no change", "least_change_taken_as_resolved": "4%"}, "mean coordination number": {"bar": "missed, with an error in a change of 13% (15% among films), against a bar of 10% and 69% for predicting no change", "least_change_taken_as_resolved": "17%"}}}, "atoms_in_the_cell": {"Ga": 2, "In": 34, "O": 62, "Sn": 3, "Zn": 2}, "density_g_per_cm3": 6.811, "youngs_modulus_gpa": 119.932, "mean_coordination": 5.659, "mean_bond_length_angstrom": 2.137, "formation_energy_ev_per_atom": -1.805, "bulk_modulus_gpa": 119.305, "shear_modulus_gpa": 45.004, "failures": [], "structure_from_the_learned_potential": {"cubic_cell_side_angstrom": 11.074, "positions_angstrom": {"Ga": [[1.254, 3.945, 9.167], [9.25, 2.223, 5.88]], "In": [[5.709, 9.697, 9.91], [8.048, 5.068, 4.707], [0.358, 0.257, 10.243], [8.33, 0.049, 8.934], [1.385, 6.763, 6.642], [4.405, 7.283, 8.072], [0.848, 1.835, 7.146], [2.456, 9.201, 4.321], [2.112, 6.121, 3.482], [5.515, 10.273, 2.671], [5.139, 10.555, 6.656], [8.687, 10.683, 1.243], [9.62, 5.432, 7.574], [5.479, 4.492, 2.431], [10.237, 7.916, 4.551], [10.281, 5.775, 1.496], [4.932, 7.005, 4.837], [1.111, 3.123, 1.434], [6.354, 2.05, 4.919], [7.478, 8.037, 7.343], [0.957, 8.754, 1.377], [3.541, 3.981, 6.329], [0.149, 0.386, 3.425], [3.194, 0.096, 0.773], [8.663, 2.682, 2.493], [7.188, 5.903, 10.03], [3.992, 4.328, 10.197], [1.788, 6.643, 10.192], [8.13, 10.31, 4.472], [4.334, 7.408, 1.325], [7.47, 7.242, 2.187], [9.226, 2.932, 10.282], [9.456, 8.276, 10.275], [6.693, 3.105, 7.996]], "O": [[4.645, 5.699, 6.611], [1.922, 9.861, 10.673], [10.611, 6.204, 5.795], [2.872, 7.409, 5.234], [1.656, 1.455, 0.352], [1.908, 4.985, 5.372], [7.924, 6.139, 6.445], [8.923, 9.088, 6.002], [9.482, 0.897, 10.495], [0.747, 4.838, 2.659], [2.34, 7.194, 1.186], [0.016, 7.139, 0.065], [4.412, 8.555, 3.303], [7.192, 1.776, 9.535], [6.954, 3.5, 3.448], [7.416, 9.276, 2.617], [2.528, 2.206, 6.07], [5.996, 6.159, 1.004], [6.138, 10.936, 4.691], [1.774, 10.308, 2.614], [5.551, 1.673, 6.853], [7.75, 9.716, 10.621], [6.939, 0.758, 1.73], [6.836, 10.083, 7.97], [0.66, 8.832, 5.956], [4.774, 9.381, 0.737], [2.939, 3.758, 8.418], [4.846, 0.636, 10.574], [8.487, 4.294, 8.936], [9.948, 1.165, 2.032], [3.859, 6.424, 10.062], [10.583, 3.362, 6.513], [4.046, 5.828, 3.013], [2.24, 7.7, 8.308], [4.208, 9.618, 8.374], [0.179, 2.492, 9.13], [6.187, 7.601, 9.146], [1.486, 2.09, 3.318], [9.218, 6.557, 3.203], [5.579, 8.329, 6.338], [9.564, 3.752, 4.084], [10.391, 9.702, 0.528], [0.552, 5.534, 8.493], [1.057, 11.027, 8.137], [10.231, 3.774, 0.855], [1.889, 4.446, 10.87], [8.431, 1.314, 4.471], [8.539, 6.672, 0.46], [5.846, 4.429, 9.312], [7.626, 3.27, 0.701], [6.537, 6.19, 3.771], [8.772, 7.033, 8.771], [4.736, 3.294, 0.825], [7.697, 3.309, 6.179], [4.121, 0.777, 2.572], [0.113, 0.568, 5.513], [9.952, 9.662, 8.721], [3.392, 10.808, 5.275], [9.908, 9.786, 3.496], [4.471, 3.028, 4.432], [9.332, 0.844, 7.236], [0.881, 7.804, 3.332]], "Sn": [[10.575, 10.2, 6.882], [6.169, 1.93, 0.255], [3.156, 1.491, 4.259]], "Zn": [[2.343, 9.66, 8.712], [0.168, 4.322, 4.822]]}}, "structure_relaxed_by_dft": {"cubic_cell_side_angstrom": 11.042, "positions_angstrom": {"Ga": [[1.222, 3.936, 9.157], [9.26, 2.225, 5.827]], "In": [[5.691, 9.668, 9.88], [8.05, 5.055, 4.685], [0.341, 0.25, 10.214], [8.298, 0.052, 8.909], [1.393, 6.727, 6.631], [4.393, 7.265, 8.051], [0.877, 1.859, 7.144], [2.443, 9.175, 4.325], [2.109, 6.098, 3.476], [5.497, 10.241, 2.667], [5.122, 10.533, 6.634], [8.661, 10.652, 1.248], [9.593, 5.407, 7.546], [5.455, 4.458, 2.432], [10.204, 7.892, 4.55], [10.259, 5.758, 1.499], [4.922, 6.982, 4.826], [1.097, 3.101, 1.429], [6.349, 2.051, 4.894], [7.455, 8.008, 7.324], [0.952, 8.73, 1.385], [3.563, 3.943, 6.316], [0.151, 0.391, 3.419], [3.187, 0.088, 0.753], [8.653, 2.679, 2.469], [7.159, 5.872, 10.014], [3.965, 4.302, 10.165], [1.78, 6.638, 10.166], [8.102, 10.275, 4.467], [4.32, 7.377, 1.312], [7.442, 7.216, 2.182], [9.191, 2.922, 10.249], [9.425, 8.247, 10.248], [6.679, 3.104, 7.96]], "O": [[4.64, 5.672, 6.603], [1.908, 9.816, 10.641], [10.592, 6.185, 5.773], [2.871, 7.388, 5.238], [1.652, 1.446, 0.335], [1.93, 4.96, 5.365], [7.904, 6.123, 6.419], [8.902, 9.06, 5.993], [9.433, 0.887, 10.481], [0.746, 4.815, 2.653], [2.326, 7.167, 1.192], [0.01, 7.115, 0.068], [4.395, 8.527, 3.293], [7.162, 1.773, 9.5], [6.962, 3.506, 3.43], [7.394, 9.248, 2.615], [2.526, 2.195, 6.024], [5.978, 6.12, 0.993], [6.114, 10.908, 4.686], [1.777, 10.285, 2.612], [5.49, 1.709, 6.819], [7.72, 9.676, 10.599], [6.912, 0.764, 1.719], [6.814, 10.061, 7.934], [0.67, 8.83, 5.944], [4.751, 9.355, 0.732], [2.905, 3.698, 8.391], [4.824, 0.639, 10.517], [8.449, 4.291, 8.914], [9.944, 1.166, 2.007], [3.848, 6.399, 10.037], [10.567, 3.382, 6.534], [4.039, 5.806, 2.999], [2.233, 7.682, 8.287], [4.191, 9.591, 8.344], [0.14, 2.48, 9.126], [6.173, 7.575, 9.13], [1.486, 2.094, 3.3], [9.187, 6.52, 3.204], [5.564, 8.311, 6.315], [9.563, 3.688, 4.103], [10.356, 9.667, 0.538], [0.548, 5.535, 8.473], [1.062, 11.017, 8.111], [10.185, 3.759, 0.861], [1.874, 4.44, 10.853], [8.405, 1.297, 4.426], [8.519, 6.647, 0.465], [5.812, 4.407, 9.282], [7.585, 3.284, 0.693], [6.523, 6.177, 3.767], [8.759, 7.016, 8.737], [4.696, 3.274, 0.828], [7.687, 3.299, 6.151], [4.116, 0.781, 2.545], [0.084, 0.62, 5.5], [9.945, 9.652, 8.711], [3.391, 10.783, 5.253], [9.885, 9.755, 3.487], [4.474, 3.037, 4.378], [9.271, 0.839, 7.198], [0.871, 7.775, 3.327]], "Sn": [[10.546, 10.193, 6.862], [6.137, 1.931, 0.244], [3.161, 1.491, 4.221]], "Zn": [[2.331, 9.638, 8.682], [0.201, 4.294, 4.807]]}}, "run_times": ["melt and quench on the learned potential PET-MAD-S 1.6, 6 runs (100 to 103 atoms): 2,657 to 8,429 s each on 16 vCPUs (AMD EPYC, Intel Xeon).", "r²SCAN+rVV10 relaxation in VASP, 6 runs (100 to 103 atoms): 1,299 to 7,542 s each on 16 vCPUs (AMD EPYC).", "r²SCAN response to a field in VASP, 4 runs (100 to 103 atoms): 1,310 to 2,766 s each on 16 vCPUs (AMD EPYC, Intel Xeon).", "r²SCAN+rVV10 force constants in VASP, 4 runs (100 to 103 atoms): 1,397 to 3,108 s each on 16 vCPUs (AMD EPYC, Intel Xeon).", "r²SCAN+rVV10 elastic constants in VASP, 6 runs (100 to 103 atoms): 2,253 to 4,433 s each on 16 vCPUs (AMD EPYC).", "HSE06 levels in VASP, 4 runs (100 to 103 atoms): 277 to 334 s each on 16 vCPUs (AMD EPYC, Intel Xeon).", "r²SCAN optical spectrum in VASP, 4 runs (100 to 103 atoms): 1,288 to 3,027 s each on 16 vCPUs (AMD EPYC, Intel Xeon)."]}